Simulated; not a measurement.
{"series": "On surfaces of Al₂O₃ that end in a halide, AlCl(CH₃)₂ hands one CH₃ to a metal atom, and leaves with one of the surface's halogen atoms", "what_changes": "the face or the site", "about": "These values are gathered from the members' own records, and the series may have further members that aren't given here. A pair of members is compared in the methods that have both. The methods disagree on it if two put it in opposite orders, each by more than any stated margin, and it's otherwise too close to tell if one is within that margin. Signs are counted likewise. A percentage is null where the mean size is within the margin. Agreement between methods doesn't show that they're right.", "quantities": [{"quantity": "the largest rise on the whole way from the reactants to the products, any desorption included, in eV", "methods_and_checks": ["A model of a step in thermal atomic layer etching. Materials and reagents are varied systematically, so this pair needn't be a known or workable etch. A star marks what is bound to the surface. Each gas is the one written molecule, though some would condense or form dimers, as those of Al and Ga do strongly. Plane-wave PAW DFT on slabs in the DFT code, with no zero-point terms. A learned potential proposed the structures, r²SCAN+rVV10 converged them, and any other method is a single point on those. This sort missed our check against the temperatures at which chlorosilanes begin to exchange Cl for F on fluoride powders, which tests only an order. Over 14 cases, the path's highest point over the free reagent in r²SCAN+rVV10 put 16 of 22 like pairs (73%) in the measured order, where the mark was 75% and chance gives 50%. No other reagent or sort of surface was tested. Si(CH₃)₄, which doesn't react, lay above SiCl₄ on 5 of the 5 fluorides that have both values, where the mark was 5 of 6. No single step's measured barrier was found. RPBE has no dispersion term, so can put a state that dispersion binds, as it does a large adsorbed molecule, far too high. The methods' agreement is therefore also counted without it. A search with twice the effort and another seed led DFT to a highest saddle or a product over 0.1 eV lower in 8 of 28 repeated cases (by up to 1.19 eV), and to another sort of outcome in 3. On bare oxides alone, it found a lower one in 4 of 7. "], "members": [{"member": "amorphous Al₂O₃ with 7.2 F per nm²", "note": "F* + AlCl(CH₃)₂ → CH₃* + AlFCl(CH₃). Al goes to a terminal F of the same Al atom. The Al–F bond is already made at the path's start, and its forming may have a barrier. The path starts after a move of one of the surface's F, whose barrier is unknown. In r²SCAN+rVV10 this path's own products lie 0.9 eV above the saddle. No path was converged up to one of its minima, so a higher saddle may lie there. It's on the prepared surface, which can rebuild to a lower form. Its own record lists a doubt.", "r²SCAN+rVV10": 1.88, "HSE06-D3(BJ)": 1.89, "rev-vdW-DF2": 1.56, "RPBE": 0.93, "ωB97M-V": 1.82}, {"member": "fluorinated α-Al₂O₃(0001), with 10.2 F per nm²", "note": "F* + AlCl(CH₃)₂ → CH₃* + AlFCl(CH₃). Al goes to a terminal F of the same Al atom. The Al–F bond is already made at the path's start, and its forming may have a barrier. In r²SCAN+rVV10 this path's own products lie 1.1 eV above the saddle. It's on the prepared surface, which can rebuild to a lower form. In r²SCAN+rVV10 it is the leaving molecule's desorption (with any later settling of the surface), after the exchange, from the most strongly bound state that a separate search found, into which no path was calculated. Along the path alone it's 1.81 eV. Its own record lists a doubt.", "r²SCAN+rVV10": 1.93, "HSE06-D3(BJ)": 1.88, "rev-vdW-DF2": 1.63, "RPBE": 0.95, "ωB97M-V": 1.86}, {"member": "fluorinated α-Al₂O₃(0001), with 15.3 F per nm²", "note": "F* + AlCl(CH₃)₂ → CH₃* + AlFCl(CH₃). Al goes to a bridging F of the same Al atom. The path also pulls the metal atom from its site. In r²SCAN+rVV10 this path's own products lie 1.0 eV above the saddle. Its path ends far above the lowest product."}], "agreement": {"margin": 0.03, "all methods but RPBE": {"on_each_member's_sign": {"agree": 2, "disagree": 0}, "on_each_pair's_order": {"agree": 0, "disagree": 0, "too_close_to_tell": 1}}, "all methods": {"on_each_member's_sign": {"agree": 2, "disagree": 0}, "on_each_pair's_order": {"agree": 0, "disagree": 0, "too_close_to_tell": 1}}, "HSE06-D3(BJ) against r²SCAN+rVV10": {"on_each_member's_sign": {"agree": 2, "disagree": 0}, "on_each_pair's_order": {"agree": 0, "disagree": 0, "too_close_to_tell": 1}, "mean_difference": -0.02, "mean_absolute_difference_as_percent_of_the_mean_size": 1.6, "mean_absolute_difference_in_changes_between_members_as_percent_of_their_mean_size": 120.0}, "rev-vdW-DF2 against r²SCAN+rVV10": {"on_each_member's_sign": {"agree": 2, "disagree": 0}, "on_each_pair's_order": {"agree": 1, "disagree": 0}, "mean_difference": -0.31, "mean_absolute_difference_as_percent_of_the_mean_size": 16.3, "mean_absolute_difference_in_changes_between_members_as_percent_of_their_mean_size": 40.0}, "ωB97M-V against r²SCAN+rVV10": {"on_each_member's_sign": {"agree": 2, "disagree": 0}, "on_each_pair's_order": {"agree": 1, "disagree": 0}, "mean_difference": -0.065, "mean_absolute_difference_as_percent_of_the_mean_size": 3.4, "mean_absolute_difference_in_changes_between_members_as_percent_of_their_mean_size": 20.0}, "RPBE against r²SCAN+rVV10": {"on_each_member's_sign": {"agree": 2, "disagree": 0}, "on_each_pair's_order": {"agree": 0, "disagree": 0, "too_close_to_tell": 1}, "mean_difference": -0.965, "mean_absolute_difference_as_percent_of_the_mean_size": 50.7, "mean_absolute_difference_in_changes_between_members_as_percent_of_their_mean_size": 60.0}}}, {"quantity": "the saddle's energy from the gas, in eV", "methods_and_checks": ["A model of a step in thermal atomic layer etching. Materials and reagents are varied systematically, so this pair needn't be a known or workable etch. A star marks what is bound to the surface. Each gas is the one written molecule, though some would condense or form dimers, as those of Al and Ga do strongly. Plane-wave PAW DFT on slabs in the DFT code, with no zero-point terms. A learned potential proposed the structures, r²SCAN+rVV10 converged them, and any other method is a single point on those. This sort missed our check against the temperatures at which chlorosilanes begin to exchange Cl for F on fluoride powders, which tests only an order. Over 14 cases, the path's highest point over the free reagent in r²SCAN+rVV10 put 16 of 22 like pairs (73%) in the measured order, where the mark was 75% and chance gives 50%. No other reagent or sort of surface was tested. Si(CH₃)₄, which doesn't react, lay above SiCl₄ on 5 of the 5 fluorides that have both values, where the mark was 5 of 6. No single step's measured barrier was found. RPBE has no dispersion term, so can put a state that dispersion binds, as it does a large adsorbed molecule, far too high. The methods' agreement is therefore also counted without it. A search with twice the effort and another seed led DFT to a highest saddle or a product over 0.1 eV lower in 8 of 28 repeated cases (by up to 1.19 eV), and to another sort of outcome in 3. On bare oxides alone, it found a lower one in 4 of 7. "], "members": [{"member": "amorphous Al₂O₃ with 7.2 F per nm²", "note": "F* + AlCl(CH₃)₂ → CH₃* + AlFCl(CH₃). Al goes to a terminal F of the same Al atom. The Al–F bond is already made at the path's start, and its forming may have a barrier. The path starts after a move of one of the surface's F, whose barrier is unknown. In r²SCAN+rVV10 this path's own products lie 0.9 eV above the saddle. No path was converged up to one of its minima, so a higher saddle may lie there. It's on the prepared surface, which can rebuild to a lower form. Its own record lists a doubt.", "r²SCAN+rVV10": -0.96, "HSE06-D3(BJ)": -0.95, "rev-vdW-DF2": -0.77, "RPBE": 0.03, "ωB97M-V": -0.95}, {"member": "fluorinated α-Al₂O₃(0001), with 10.2 F per nm²", "note": "F* + AlCl(CH₃)₂ → CH₃* + AlFCl(CH₃). Al goes to a terminal F of the same Al atom. The Al–F bond is already made at the path's start, and its forming may have a barrier. In r²SCAN+rVV10 this path's own products lie 1.1 eV above the saddle. It's on the prepared surface, which can rebuild to a lower form. Its own record lists a doubt.", "r²SCAN+rVV10": -1.38, "HSE06-D3(BJ)": -1.35, "rev-vdW-DF2": -1.15, "RPBE": -0.28, "ωB97M-V": -1.37}, {"member": "fluorinated α-Al₂O₃(0001), with 15.3 F per nm²", "note": "F* + AlCl(CH₃)₂ → CH₃* + AlFCl(CH₃). Al goes to a bridging F of the same Al atom. The path also pulls the metal atom from its site. In r²SCAN+rVV10 this path's own products lie 1.0 eV above the saddle. Its path ends far above the lowest product."}], "agreement": {"margin": 0.03, "all methods but RPBE": {"on_each_member's_sign": {"agree": 2, "disagree": 0}, "on_each_pair's_order": {"agree": 1, "disagree": 0}}, "all methods": {"on_each_member's_sign": {"agree": 1, "disagree": 0, "too_close_to_tell": 1}, "on_each_pair's_order": {"agree": 1, "disagree": 0}}, "HSE06-D3(BJ) against r²SCAN+rVV10": {"on_each_member's_sign": {"agree": 2, "disagree": 0}, "on_each_pair's_order": {"agree": 1, "disagree": 0}, "mean_difference": 0.02, "mean_absolute_difference_as_percent_of_the_mean_size": 1.7, "mean_absolute_difference_in_changes_between_members_as_percent_of_their_mean_size": 4.8}, "rev-vdW-DF2 against r²SCAN+rVV10": {"on_each_member's_sign": {"agree": 2, "disagree": 0}, "on_each_pair's_order": {"agree": 1, "disagree": 0}, "mean_difference": 0.21, "mean_absolute_difference_as_percent_of_the_mean_size": 17.9, "mean_absolute_difference_in_changes_between_members_as_percent_of_their_mean_size": 9.5}, "ωB97M-V against r²SCAN+rVV10": {"on_each_member's_sign": {"agree": 2, "disagree": 0}, "on_each_pair's_order": {"agree": 1, "disagree": 0}, "mean_difference": 0.01, "mean_absolute_difference_as_percent_of_the_mean_size": 0.9, "mean_absolute_difference_in_changes_between_members_as_percent_of_their_mean_size": 0.0}, "RPBE against r²SCAN+rVV10": {"on_each_member's_sign": {"agree": 1, "disagree": 0, "too_close_to_tell": 1}, "on_each_pair's_order": {"agree": 1, "disagree": 0}, "mean_difference": 1.04, "mean_absolute_difference_as_percent_of_the_mean_size": 89.3, "mean_absolute_difference_in_changes_between_members_as_percent_of_their_mean_size": 26.2}}}, {"quantity": "the adsorption energy, in eV", "methods_and_checks": ["A model of a step in thermal atomic layer etching. Materials and reagents are varied systematically, so this pair needn't be a known or workable etch. A star marks what is bound to the surface. Each gas is the one written molecule, though some would condense or form dimers, as those of Al and Ga do strongly. Plane-wave PAW DFT on slabs in the DFT code, with no zero-point terms. A learned potential proposed the structures, r²SCAN+rVV10 converged them, and any other method is a single point on those. This sort missed our check against the temperatures at which chlorosilanes begin to exchange Cl for F on fluoride powders, which tests only an order. Over 14 cases, the path's highest point over the free reagent in r²SCAN+rVV10 put 16 of 22 like pairs (73%) in the measured order, where the mark was 75% and chance gives 50%. No other reagent or sort of surface was tested. Si(CH₃)₄, which doesn't react, lay above SiCl₄ on 5 of the 5 fluorides that have both values, where the mark was 5 of 6. No single step's measured barrier was found. RPBE has no dispersion term, so can put a state that dispersion binds, as it does a large adsorbed molecule, far too high. The methods' agreement is therefore also counted without it. A search with twice the effort and another seed led DFT to a highest saddle or a product over 0.1 eV lower in 8 of 28 repeated cases (by up to 1.19 eV), and to another sort of outcome in 3. On bare oxides alone, it found a lower one in 4 of 7. "], "members": [{"member": "amorphous Al₂O₃ with 7.2 F per nm²", "note": "F* + AlCl(CH₃)₂ → CH₃* + AlFCl(CH₃). The gas is bound as an adduct, by its Al to the surface's F. It's on the prepared surface, which can rebuild to a lower form. Its own record lists a doubt.", "r²SCAN+rVV10": -1.98, "HSE06-D3(BJ)": -2.03, "rev-vdW-DF2": -1.71, "RPBE": -0.9, "ωB97M-V": -1.95}, {"member": "fluorinated α-Al₂O₃(0001), with 10.2 F per nm²", "note": "F* + AlCl(CH₃)₂ → CH₃* + AlFCl(CH₃). The gas is bound as an adduct, by its Al to the surface's F. It's on the prepared surface, which can rebuild to a lower form. Its own record lists a doubt.", "r²SCAN+rVV10": -1.77, "HSE06-D3(BJ)": -1.79, "rev-vdW-DF2": -1.55, "RPBE": -0.76, "ωB97M-V": -1.75}, {"member": "fluorinated α-Al₂O₃(0001), with 15.3 F per nm²", "note": "F* + AlCl(CH₃)₂ → CH₃* + AlFCl(CH₃). Its own record lists a doubt.", "r²SCAN+rVV10": -0.4, "HSE06-D3(BJ)": -0.5, "rev-vdW-DF2": -0.34, "RPBE": 0.21, "ωB97M-V": -0.42}], "agreement": {"margin": 0.03, "all methods but RPBE": {"on_each_member's_sign": {"agree": 3, "disagree": 0}, "on_each_pair's_order": {"agree": 3, "disagree": 0}}, "all methods": {"on_each_member's_sign": {"agree": 2, "disagree": 1}, "on_each_pair's_order": {"agree": 3, "disagree": 0}}, "HSE06-D3(BJ) against r²SCAN+rVV10": {"on_each_member's_sign": {"agree": 3, "disagree": 0}, "on_each_pair's_order": {"agree": 3, "disagree": 0}, "mean_difference": -0.0567, "mean_absolute_difference_as_percent_of_the_mean_size": 4.1, "mean_absolute_difference_in_changes_between_members_as_percent_of_their_mean_size": 5.1}, "rev-vdW-DF2 against r²SCAN+rVV10": {"on_each_member's_sign": {"agree": 3, "disagree": 0}, "on_each_pair's_order": {"agree": 3, "disagree": 0}, "mean_difference": 0.183, "mean_absolute_difference_as_percent_of_the_mean_size": 13.3, "mean_absolute_difference_in_changes_between_members_as_percent_of_their_mean_size": 13.3}, "ωB97M-V against r²SCAN+rVV10": {"on_each_member's_sign": {"agree": 3, "disagree": 0}, "on_each_pair's_order": {"agree": 3, "disagree": 0}, "mean_difference": 0.01, "mean_absolute_difference_as_percent_of_the_mean_size": 1.7, "mean_absolute_difference_in_changes_between_members_as_percent_of_their_mean_size": 3.2}, "RPBE against r²SCAN+rVV10": {"on_each_member's_sign": {"agree": 2, "disagree": 1}, "on_each_pair's_order": {"agree": 3, "disagree": 0}, "mean_difference": 0.9, "mean_absolute_difference_as_percent_of_the_mean_size": 65.1, "mean_absolute_difference_in_changes_between_members_as_percent_of_their_mean_size": 29.7}}}, {"quantity": "the reaction energy, in eV", "methods_and_checks": ["A model of a step in thermal atomic layer etching. Materials and reagents are varied systematically, so this pair needn't be a known or workable etch. A star marks what is bound to the surface. Each gas is the one written molecule, though some would condense or form dimers, as those of Al and Ga do strongly. Plane-wave PAW DFT on slabs in the DFT code, with no zero-point terms. A learned potential proposed the structures, r²SCAN+rVV10 converged them, and any other method is a single point on those. This sort missed our check against the temperatures at which chlorosilanes begin to exchange Cl for F on fluoride powders, which tests only an order. Over 14 cases, the path's highest point over the free reagent in r²SCAN+rVV10 put 16 of 22 like pairs (73%) in the measured order, where the mark was 75% and chance gives 50%. No other reagent or sort of surface was tested. Si(CH₃)₄, which doesn't react, lay above SiCl₄ on 5 of the 5 fluorides that have both values, where the mark was 5 of 6. No single step's measured barrier was found. RPBE has no dispersion term, so can put a state that dispersion binds, as it does a large adsorbed molecule, far too high. The methods' agreement is therefore also counted without it. A search with twice the effort and another seed led DFT to a highest saddle or a product over 0.1 eV lower in 8 of 28 repeated cases (by up to 1.19 eV), and to another sort of outcome in 3. On bare oxides alone, it found a lower one in 4 of 7. "], "members": [{"member": "amorphous Al₂O₃ with 7.2 F per nm²", "note": "F* + AlCl(CH₃)₂ → CH₃* + AlFCl(CH₃). It's on the prepared surface, which can rebuild to a lower form. The surface after is in the lowest form that was found with the ligand on that atom, and not the path's own. In that form the metal atom has moved by 2.9 Å, and the value includes that. Its own record lists a doubt.", "r²SCAN+rVV10": -0.19, "rev-vdW-DF2": -0.38, "RPBE": -0.52, "HSE06-D3(BJ)": -0.17, "ωB97M-V": -0.33}, {"member": "fluorinated α-Al₂O₃(0001), with 10.2 F per nm²", "note": "F* + AlCl(CH₃)₂ → CH₃* + AlFCl(CH₃). It's on the prepared surface, which can rebuild to a lower form. Its own record lists a doubt.", "r²SCAN+rVV10": -0.27, "HSE06-D3(BJ)": -0.31, "rev-vdW-DF2": -0.32, "RPBE": -0.23, "ωB97M-V": -0.31}, {"member": "fluorinated α-Al₂O₃(0001), with 15.3 F per nm²", "note": "F* + AlCl(CH₃)₂ → CH₃* + AlFCl(CH₃). The surface after is in the lowest form that was found with the ligand on that atom, and not the path's own. Its own record lists a doubt.", "r²SCAN+rVV10": 1.01, "rev-vdW-DF2": 0.93, "RPBE": 1.14, "HSE06-D3(BJ)": 0.92, "ωB97M-V": 0.96}], "agreement": {"margin": 0.03, "all methods but RPBE": {"on_each_member's_sign": {"agree": 3, "disagree": 0}, "on_each_pair's_order": {"agree": 2, "disagree": 1}}, "all methods": {"on_each_member's_sign": {"agree": 3, "disagree": 0}, "on_each_pair's_order": {"agree": 2, "disagree": 1}}, "rev-vdW-DF2 against r²SCAN+rVV10": {"on_each_member's_sign": {"agree": 3, "disagree": 0}, "on_each_pair's_order": {"agree": 2, "disagree": 1}, "mean_difference": -0.107, "mean_absolute_difference_as_percent_of_the_mean_size": 21.8, "mean_absolute_difference_in_changes_between_members_as_percent_of_their_mean_size": 10.9}, "HSE06-D3(BJ) against r²SCAN+rVV10": {"on_each_member's_sign": {"agree": 3, "disagree": 0}, "on_each_pair's_order": {"agree": 3, "disagree": 0}, "mean_difference": -0.0367, "mean_absolute_difference_as_percent_of_the_mean_size": 10.2, "mean_absolute_difference_in_changes_between_members_as_percent_of_their_mean_size": 8.6}, "ωB97M-V against r²SCAN+rVV10": {"on_each_member's_sign": {"agree": 3, "disagree": 0}, "on_each_pair's_order": {"agree": 2, "disagree": 0, "too_close_to_tell": 1}, "mean_difference": -0.0767, "mean_absolute_difference_as_percent_of_the_mean_size": 15.6, "mean_absolute_difference_in_changes_between_members_as_percent_of_their_mean_size": 7.8}, "RPBE against r²SCAN+rVV10": {"on_each_member's_sign": {"agree": 3, "disagree": 0}, "on_each_pair's_order": {"agree": 2, "disagree": 1}, "mean_difference": -0.0533, "mean_absolute_difference_as_percent_of_the_mean_size": 34.0, "mean_absolute_difference_in_changes_between_members_as_percent_of_their_mean_size": 35.9}}}]}